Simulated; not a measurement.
{"formula": "Dy", "space_group": "P6_3/mmc", "property": "relaxed structure and ground state", "method": {"name": "vdW-DF-cx", "program": "VASP 6.6.1", "in_general": "The crystal is relaxed with density functional theory in VASP, a plane-wave PAW code, using vdW-DF-cx, a nonlocal van der Waals functional, with spin. DFT starts from a learned potential's guess (PET-MAD or PET-OMat) where that lies near the starting structure, and from the starting structure too where the guess goes far. A few collinear magnetic orders are tried wherever a moment survives, and the relaxation keeps the starting symmetry unless such an order lowers it. All this is at 0 K, for perfectly ordered crystals, without zero-point energy, spin–orbit coupling or a Hubbard U. VASP gives the energies, forces and stresses, and our own optimiser moves the atoms and the cell, with the stress corrected for the finite cutoff.", "caveats": ["Holding 4f in the core can leave false steps in formation energy against La and Lu, which keep it in the valence. We haven't measured them in vdW-DF-cx. A frozen 4f shell overstates the lanthanides' contraction. In our r²SCAN tests against measured cells, insulators' volumes were typically 2% too large with Pr or Nd and 1 to 2% too small with Dy to Tm, against 0.5% too large with Y, La or Lu.", "Our PAW files hold the 4f electrons of Dy in the core, as those of a trivalent ion, so its 4f moments and levels are left out unless a method treats that shell by name."]}, "notes": ["Dy is calculated as trivalent, with its 4f electrons held in the core, so their moment and levels are left out.", "Holding 4f in the core can leave false steps in formation energy against La and Lu, which keep it in the valence. We haven't measured them in vdW-DF-cx. A frozen 4f shell overstates the lanthanides' contraction. In our r²SCAN tests against measured cells, insulators' volumes were typically 2% too large with Pr or Nd and 1 to 2% too small with Dy to Tm, against 0.5% too large with Y, La or Lu."], "values": {"volume_Å3_per_atom": 30.05, "density_g_per_cm3": 8.98, "formation_energy_eV_per_atom": 0.0, "band_gap_eV": 0.0, "magnetic_order_without_4f_moments": "none"}, "structure": {"cell": {"a": 3.543, "c": 5.529}, "sites": [["Dy", "2c", "1/3", "2/3", 0.25]], "relaxed_in": "vdW-DF-cx", "starting_structure": "a measured one from the Crystallography Open Database", "before_relaxation": {"space_group": "P6_3/mmc", "cell": {"a": 3.59, "c": 5.647}, "sites": [["Dy", "2c", "1/3", "2/3", 0.25]]}}, "measured": ["Measured at an unlisted temperature: a = 3.590 Å and c = 5.647 Å (Spedding et al., Acta Crystallographica, 1956; COD 9010993). The relaxed volume is 4.6% smaller."], "notes_on_the_results": {"notes": ["Relaxed Dy: space group P6_3/mmc, 2 atoms in the primitive cell, 30.05 Å³ per atom, 8.98 g/cm³", "Neighbours: Dy has 12 Dy (6 at 3.44 and 6 at 3.54 Å) [anticuboctahedron].", "Formation energy: 0.000 eV per atom, from hcp Dy (space group P6_3/mmc).", "Magnetism: no moments. No lower state came from starting with parallel or opposed spins. Dy's 4f moment is left out, since its 4f electrons are held in the core.", "Band gap (vdW-DF-cx): none, so it is a metal. The density of states at the Fermi level, averaged over about 0.1 eV, is 1.78 per eV per atom."]}, "run_times": {"this_calculation": ["VASP, vdW-DF-cx single point, 7 runs (light settings): from 10 s (2 atoms, 847 k-points) to 56 s (4 atoms, 378 k-points, spin-polarised) on 16 vCPUs, summing to 3.1 min.", "The learned potential PET-OMat, finite-difference Hessian to precondition DFT's relaxation, 2 runs (2 atoms): 10 to 11 s each on 4 vCPUs (AMD EPYC).", "VASP, vdW-DF-cx relaxation, 2 runs (2 atoms): 42 s (847 k-points, 4 steps) and 71 s (2,250 k-points, 3 steps) on 16 vCPUs.", "VASP, vdW-DF-cx single point with band energies (2 atoms, 847 k-points, bands at 174 k-points): 26 s on 16 vCPUs (AMD EPYC).", "Together these used 89 vCPU-minutes."]}}